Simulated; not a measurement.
{"formula": "C19H24N4O2", "space_group": "P1", "property": "electric field gradients and quadrupole couplings", "method": {"name": "r²SCAN+rVV10", "program": "dft", "known_error": "In our tests on 74 crystals, 83 quadrupole couplings of various elements lay typically 10% from the measured ones, and within 25% four times in five, though small ones can be far off."}, "notes": ["The gradients are for atoms at rest. Vzz is the tensor's principal value of largest size. A coupling is the size of eQVzz/h, for the isotope's tabulated quadrupole moment Q (Stone, IAEA, INDC(NDS)-0833, 2021). A site's number counts its element's sites in the structure's order.", "Our tests had no ²H, and no ¹⁴N in a molecule. Where water or a CH₃, NH₃ or NH₄ group turns, a measured coupling is an average, and can be far smaller.", "The remaining notes are on the crystal's structure and ground state.", "In a crystal of molecules, the gap in r²SCAN+rVV10 was typically 35 to 45% narrower than by G₀W₀ in our tests."], "caution": "Some of these results are doubtful; see the notes after them.", "values": {"sites": {"C1": {"Vzz_1e21_V_per_m2": 2.76, "asymmetry": 0.23}, "C2": {"Vzz_1e21_V_per_m2": -0.77, "asymmetry": 0.47}, "C3": {"Vzz_1e21_V_per_m2": 2.73, "asymmetry": 0.39}, "C4": {"Vzz_1e21_V_per_m2": 2.9, "asymmetry": 0.11}, "C5": {"Vzz_1e21_V_per_m2": 2.98, "asymmetry": 0.08}, "C6": {"Vzz_1e21_V_per_m2": 2.99, "asymmetry": 0.12}, "C7": {"Vzz_1e21_V_per_m2": 2.72, "asymmetry": 0.2}, "C8": {"Vzz_1e21_V_per_m2": 2.85, "asymmetry": 0.22}, "C9": {"Vzz_1e21_V_per_m2": 2.92, "asymmetry": 0.18}, "C10": {"Vzz_1e21_V_per_m2": 2.84, "asymmetry": 0.19}, "C11": {"Vzz_1e21_V_per_m2": 3.11, "asymmetry": 0.1}, "C12": {"Vzz_1e21_V_per_m2": 2.5, "asymmetry": 0.18}, "C13": {"Vzz_1e21_V_per_m2": 2.64, "asymmetry": 0.36}, "C14": {"Vzz_1e21_V_per_m2": 2.48, "asymmetry": 0.19}, "C15": {"Vzz_1e21_V_per_m2": 3.0, "asymmetry": 0.36}, "C16": {"Vzz_1e21_V_per_m2": 2.54, "asymmetry": 0.4}, "C17": {"Vzz_1e21_V_per_m2": 2.72, "asymmetry": 0.26}, "C18": {"Vzz_1e21_V_per_m2": 2.91, "asymmetry": 0.19}, "C19": {"Vzz_1e21_V_per_m2": 2.66, "asymmetry": 0.44}, "H1": {"Vzz_1e21_V_per_m2": 3.19, "asymmetry": 0.23, "isotope": "2H", "quadrupole_coupling_size_MHz": 0.22, "highest_NQR_line_MHz": 0.178}, "H2": {"Vzz_1e21_V_per_m2": 3.23, "asymmetry": 0.23, "isotope": "2H", "quadrupole_coupling_size_MHz": 0.223, "highest_NQR_line_MHz": 0.18}, "H3": {"Vzz_1e21_V_per_m2": 2.81, "asymmetry": 0.06, "isotope": "2H", "quadrupole_coupling_size_MHz": 0.195, "highest_NQR_line_MHz": 0.149}, "H4": {"Vzz_1e21_V_per_m2": 2.85, "asymmetry": 0.07, "isotope": "2H", "quadrupole_coupling_size_MHz": 0.197, "highest_NQR_line_MHz": 0.151}, "H5": {"Vzz_1e21_V_per_m2": 2.74, "asymmetry": 0.02, "isotope": "2H", "quadrupole_coupling_size_MHz": 0.189, "highest_NQR_line_MHz": 0.143}, "H6": {"Vzz_1e21_V_per_m2": 2.93, "asymmetry": 0.06, "isotope": "2H", "quadrupole_coupling_size_MHz": 0.202, "highest_NQR_line_MHz": 0.155}, "H7": {"Vzz_1e21_V_per_m2": 3.24, "asymmetry": 0.23, "isotope": "2H", "quadrupole_coupling_size_MHz": 0.224, "highest_NQR_line_MHz": 0.181}, "H8": {"Vzz_1e21_V_per_m2": 2.87, "asymmetry": 0.08, "isotope": "2H", "quadrupole_coupling_size_MHz": 0.199, "highest_NQR_line_MHz": 0.153}, "H9": {"Vzz_1e21_V_per_m2": 3.23, "asymmetry": 0.23, "isotope": "2H", "quadrupole_coupling_size_MHz": 0.223, "highest_NQR_line_MHz": 0.18}, "H10": {"Vzz_1e21_V_per_m2": 2.93, "asymmetry": 0.06, "isotope": "2H", "quadrupole_coupling_size_MHz": 0.203, "highest_NQR_line_MHz": 0.155}, "H11": {"Vzz_1e21_V_per_m2": 2.9, "asymmetry": 0.07, "isotope": "2H", "quadrupole_coupling_size_MHz": 0.2, "highest_NQR_line_MHz": 0.154}, "H12": {"Vzz_1e21_V_per_m2": 2.72, "asymmetry": 0.08, "isotope": "2H", "quadrupole_coupling_size_MHz": 0.188, "highest_NQR_line_MHz": 0.145}, "H13": {"Vzz_1e21_V_per_m2": 2.9, "asymmetry": 0.07, "isotope": "2H", "quadrupole_coupling_size_MHz": 0.201, "highest_NQR_line_MHz": 0.154}, "H14": {"Vzz_1e21_V_per_m2": 2.64, "asymmetry": 0.06, "isotope": "2H", "quadrupole_coupling_size_MHz": 0.183, "highest_NQR_line_MHz": 0.139}, "H15": {"Vzz_1e21_V_per_m2": 2.67, "asymmetry": 0.04, "isotope": "2H", "quadrupole_coupling_size_MHz": 0.185, "highest_NQR_line_MHz": 0.14}, "H16": {"Vzz_1e21_V_per_m2": 2.69, "asymmetry": 0.04, "isotope": "2H", "quadrupole_coupling_size_MHz": 0.186, "highest_NQR_line_MHz": 0.141}, "H17": {"Vzz_1e21_V_per_m2": 2.77, "asymmetry": 0.05, "isotope": "2H", "quadrupole_coupling_size_MHz": 0.191, "highest_NQR_line_MHz": 0.146}, "H18": {"Vzz_1e21_V_per_m2": 2.68, "asymmetry": 0.06, "isotope": "2H", "quadrupole_coupling_size_MHz": 0.185, "highest_NQR_line_MHz": 0.141}, "H19": {"Vzz_1e21_V_per_m2": 2.8, "asymmetry": 0.05, "isotope": "2H", "quadrupole_coupling_size_MHz": 0.194, "highest_NQR_line_MHz": 0.148}, "H20": {"Vzz_1e21_V_per_m2": 2.91, "asymmetry": 0.08, "isotope": "2H", "quadrupole_coupling_size_MHz": 0.201, "highest_NQR_line_MHz": 0.155}, "H21": {"Vzz_1e21_V_per_m2": 2.71, "asymmetry": 0.05, "isotope": "2H", "quadrupole_coupling_size_MHz": 0.187, "highest_NQR_line_MHz": 0.143}, "H22": {"Vzz_1e21_V_per_m2": 2.92, "asymmetry": 0.06, "isotope": "2H", "quadrupole_coupling_size_MHz": 0.202, "highest_NQR_line_MHz": 0.154}, "H23": {"Vzz_1e21_V_per_m2": 2.89, "asymmetry": 0.07, "isotope": "2H", "quadrupole_coupling_size_MHz": 0.199, "highest_NQR_line_MHz": 0.153}, "H24": {"Vzz_1e21_V_per_m2": 2.73, "asymmetry": 0.03, "isotope": "2H", "quadrupole_coupling_size_MHz": 0.188, "highest_NQR_line_MHz": 0.143}, "O1": {"Vzz_1e21_V_per_m2": -11.9, "asymmetry": 0.96, "isotope": "17O", "quadrupole_coupling_size_MHz": 7.39, "highest_NQR_line_MHz": 1.97}, "O2": {"Vzz_1e21_V_per_m2": -11.8, "asymmetry": 0.99, "isotope": "17O", "quadrupole_coupling_size_MHz": 7.29, "highest_NQR_line_MHz": 1.93}, "N1": {"Vzz_1e21_V_per_m2": -9.4, "asymmetry": 0.27, "Vzz_axis": "at 88° to the line to its nearest atom, an H", "isotope": "14N", "quadrupole_coupling_size_MHz": 4.65, "highest_NQR_line_MHz": 3.8}, "N2": {"Vzz_1e21_V_per_m2": -9.6, "asymmetry": 0.26, "Vzz_axis": "at 85° to the line to its nearest atom, an H", "isotope": "14N", "quadrupole_coupling_size_MHz": 4.75, "highest_NQR_line_MHz": 3.86}, "N3": {"Vzz_1e21_V_per_m2": -9.26, "asymmetry": 0.28, "Vzz_axis": "at 88° to the line to its nearest atom, an H", "isotope": "14N", "quadrupole_coupling_size_MHz": 4.58, "highest_NQR_line_MHz": 3.75}, "N4": {"Vzz_1e21_V_per_m2": -9.63, "asymmetry": 0.22, "Vzz_axis": "at 87° to the line to its nearest atom, an H", "isotope": "14N", "quadrupole_coupling_size_MHz": 4.76, "highest_NQR_line_MHz": 3.83}}}, "structure": {"cell": {"a": 4.592, "b": 9.151, "c": 10.539, "alpha": 76.66, "beta": 84.83, "gamma": 77.16}, "sites": [["C", "1a", 0, 0, 0], ["C", "1a", 0.0308, 0.3341, 0.5514], ["C", "1a", 0.0736, 0.2119, 0.4735], ["C", "1a", 0.1433, 0.8367, 0.8465], ["C", "1a", 0.1465, 0.9803, 0.3319], ["C", "1a", 0.1813, 0.0971, 0.9319], ["C", "1a", 0.2545, 0.2175, 0.3593], ["C", "1a", 0.2892, 0.1031, 0.2889], ["C", "1a", 0.3267, 0.9335, 0.7782], ["C", "1a", 0.3459, 0.0637, 0.8208], ["C", "1a", 0.695, 0.3855, 0.063], ["C", "1a", 0.734, 0.4759, 0.8245], ["C", "1a", 0.7067, 0.5872, 0.5896], ["C", "1a", 0.7684, 0.6252, 0.2654], ["C", "1a", 0.7871, 0.7636, 0.0353], ["C", "1a", 0.8068, 0.4803, 0.4933], ["C", "1a", 0.9276, 0.0896, 0.5143], ["C", "1a", 0.964, 0.9745, 0.4449], ["C", "1a", 0.9791, 0.8691, 0.958], ["H", "1a", 0.1468, 0.677, 0.1662], ["H", "1a", 0.1485, 0.5693, 0.367], ["H", "1a", 0.1263, 0.735, 0.8136], ["H", "1a", 0.1797, 0.8893, 0.2787], ["H", "1a", 0.2444, 0.3645, 0.5611], ["H", "1a", 0.1949, 0.1992, 0.9645], ["H", "1a", 0.3534, 0.4347, 0.925], ["H", "1a", 0.3744, 0.3101, 0.3268], ["H", "1a", 0.36, 0.5133, 0.7218], ["H", "1a", 0.4322, 0.108, 0.201], ["H", "1a", 0.4538, 0.907, 0.6915], ["H", "1a", 0.5393, 0.4408, 0.1305], ["H", "1a", 0.4893, 0.1396, 0.7691], ["H", "1a", 0.5418, 0.6862, 0.5417], ["H", "1a", 0.565, 0.829, 0.0562], ["H", "1a", 0.6098, 0.4469, 0.4671], ["H", "1a", 0.7409, 0.2613, 0.1009], ["H", "1a", 0.7577, 0.6823, 0.9784], ["H", "1a", 0.9034, 0.4247, 0.0593], ["H", "1a", 0.787, 0.0836, 0.603], ["H", "1a", 0.8989, 0.6297, 0.6092], ["H", "1a", 0.8477, 0.8807, 0.478], ["H", "1a", 0.8738, 0.0244, 0.0875], ["H", "1a", 0.9507, 0.2893, 0.6504], ["O", "1a", 0.4963, 0.6259, 0.2648], ["O", "1a", 1.0019, 0.4836, 0.8246], ["N", "1a", 0.5744, 0.4283, 0.9345], ["N", "1a", 0.581, 0.516, 0.7125], ["N", "1a", 0.9247, 0.6843, 0.1583], ["N", "1a", 0.9287, 0.5638, 0.3744]], "relaxed_in": "r²SCAN+rVV10", "starting_structure": "a measured one from the Crystallography Open Database"}, "ground_state": {"method": "r²SCAN+rVV10", "program": "dft", "energy_above_hull_meV_per_atom": 125, "magnetic_order": "none"}, "notes_on_the_results": {"notes": ["By Löwdin's projections, N1's p orbital along the axis of Vzz holds 1.67 electrons, and the two across it 1.23 each on average; N2's p orbital along the axis of Vzz holds 1.68 electrons, and the two across it 1.23 each on average; N4's p orbital along the axis of Vzz holds 1.68 electrons, and the two across it 1.23 each on average. These counts move charge from anions to cations, so they compare only between sites with like neighbours, and to about 0.03 electron. In our tests such counts followed large changes of a gradient, but not always those of about 10%.", "Where the asymmetry is near 1, Vzz's sign and axis say little.", "The remaining notes are on the crystal's structure and ground state.", "The crystal's relaxation moved far from the starting structure.", "Its volume ends 8% smaller than in the measured structure from which it began. The calculation leaves out thermal and zero-point expansion."]}, "run_times": {"this_property": ["r²SCAN+rVV10 single point with electric field gradients (49 atoms, 96 k-points): 27 s on 16 vCPUs (AMD EPYC).", "r²SCAN+rVV10 single point (49 atoms, 96 k-points): 47 s on 16 vCPUs (AMD EPYC).", "Together these used 20 vCPU-minutes."]}}